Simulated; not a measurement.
{"formula": "NbNiPt6", "space_group": "Fmmm", "property": "Bader charges", "method": {"name": "r²SCAN, with Bader's analysis of the density", "program": "our DFT code", "known_error": "In our tests on over 100 crystals, our DFT code's and VASP's mean charges of an element differed by 0.01 e in the median, and by about 0.3 e at most, in perchlorates, where our DFT code's match a calculation with all the electrons."}, "notes": ["Sites are numbered by element in the order of the structure's list, and are given only where an element's atoms differ by 0.05 e or more.", "A Bader charge is not an oxidation state: in a salt it's usually smaller, and in an alloy it also counts how the atoms share the space.", "Our own script averages the atoms' charges, and gives any maximum of the density on a bond between two like atoms of a non-metal or metalloid to those atoms.", "Electrons between the atoms, as in an electride, count as an atom's unless the density has a maximum there.", "The values leave out spin–orbit coupling.", "The remaining notes are on the crystal's structure and ground state.", "r²SCAN can give a metal moments that are too large, or that the real one lacks, and can choose the wrong order."], "structure": {"cell": {"a": 5.519, "b": 7.815, "c": 11.125}, "sites": [["Nb", "4a", 0, 0, 0], ["Ni", "4b", 0, 0, 0.5], ["Pt", "8i", 0, 0, 0.2505], ["Pt", "16j", 0.25, 0.25, 0.1215]], "relaxed_in": "r²SCAN", "starting_structure": "a calculated one from the Alexandria database"}, "values": {"mean_charges_e": {"Nb": 1.69, "Ni": 0.32, "Pt": -0.33}, "charges_of_unlike_sites_e": {"Pt1": -0.22, "Pt2": -0.39}, "mean_basin_volumes_Å3": {"Nb": 11.6, "Ni": 10.8, "Pt": 16.3}}, "ground_state": {"method": "r²SCAN", "program": "our DFT code", "energy_above_hull_meV_per_atom": 67, "magnetic_order": "antiferromagnetic"}, "run_times": {"this_property": ["Our DFT code, r²SCAN single point with Bader charges (32 atoms, 256 k-points, spin-polarised): 3.5 min on 16 vCPUs (AMD EPYC)."]}}